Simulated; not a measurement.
{"formula": "AgAuTe4", "space_group": "P2/c", "property": "the elastic constants, and the bulk, shear and Young's moduli, in a hybrid", "method": {"name": "small strains in a hybrid, starting from the crystal as relaxed in PBE0", "program": "dft", "run_in": "PBE0", "as_run": ["The DFT code strained the relaxed crystal in PBE0. Its stresses aren't corrected for its coarse k-mesh, since r²SCAN's gap is so narrow that a strain may close it."], "by_quantity": ["bulk modulus: PBE0, Hill's mean"], "in_general": "The crystal is strained slightly along each independent direction, in the hybrid that relaxed it and its own magnetic order. Each cell's atoms are relaxed on a coarse k-mesh, and r²SCAN's change of stress on a fine one corrects for that, except in a magnetic or correlated insulator, or where a strain nearly closes r²SCAN's gap. The moduli are Hill's means at 0 K. The DFT code relaxes the crystal and each strained cell's atoms, and gives the stresses. Our own scripts combine them and fit the constants."}, "caution": "Some of these results are doubtful; see the notes after them.", "values": {"bulk_modulus_in_GPa": 29, "shear_modulus_in_GPa": 18, "Young's_modulus_in_GPa": 44}, "structure": {"cell": {"a": 9.025, "b": 4.677, "c": 10.14, "beta": 123.73}, "sites": [["Ag", "2e", 0, 0.0463, 0.25], ["Au", "2b", 0.5, 0.5, 0], ["Te", "4g", 0.21, 0.4623, 0.2057], ["Te", "4g", 0.3058, 0.1194, 0.0419]], "relaxed_in": "PBE0", "starting_structure": "a measured one from the Crystallography Open Database"}, "notes_on_the_results": {"notes": ["The DFT code strained the relaxed crystal in PBE0. Its stresses aren't corrected for its coarse k-mesh, since r²SCAN's gap is so narrow that a strain may close it.", "Elastic constants in GPa (atoms relaxed under strains of about 1%, x along a and y in the plane of a and b): C₁₁ = 58.8, C₁₂ = 21.7, C₁₃ = 20.1, C₂₂ = 31.7, C₂₃ = 17.3, C₃₃ = 74.6, C₄₄ = 14.4, C₅₅ = 24.0, C₆₆ = 22.5, C₁₅ = −3.9, C₂₅ = −3.9, C₃₅ = 4.6, C₄₆ = −3.9.", "A polycrystal, by Hill's mean: bulk modulus 29.4 GPa, shear modulus 17.7 GPa, Young's modulus 44.2 GPa, Poisson's ratio 0.25."]}, "run_times": {"this_calculation": ["PBE0 relaxation in a fixed cell for the elastic constants, 5 runs (12 atoms, 45 k-points): from 48 s (5 steps) to 2.6 min (4 steps) on 16 vCPUs, summing to 6.8 min.", "PBE0 relaxation in a fixed cell for the elastic constants, 4 runs (12 atoms, 45 k-points): from 51 s (5 steps) to 3.1 min (8 steps) on 32 vCPUs, summing to 6.2 min.", "Together these used 5.1 vCPU-hours."]}}